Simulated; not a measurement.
{"formula": "Mg2Pd2Sn", "space_group": "P4/mbm", "property": "electric field gradients and quadrupole couplings", "method": {"name": "r²SCAN", "program": "our DFT code", "known_error": "In our tests on 74 crystals, 83 quadrupole couplings of various elements lay typically 10% from the measured ones, and within 25% four times in five, though small ones can be far off."}, "notes": ["The gradients are for atoms at rest. Vzz is the tensor's principal value of largest size. A coupling is the size of eQVzz/h, for the isotope's tabulated quadrupole moment Q (Stone, IAEA, INDC(NDS)-0833, 2021).", "Spin–orbit coupling is left out, which can move the gradients at and beside Sn. In our tests it moved some heavy elements' by next to nothing, and Bi's in Bi₂Se₃ by over half.", "The gradient at Pd is what is left of large parts that cancel. In our repeats of gradients over 0.3 × 10²¹ V/m² that passed our other checks, our DFT code's and VASP's sizes differed by over a quarter at 3 of 36 sites of Pd and 12 of 55 of Pt."], "caution": "Some of these results are doubtful; see the notes after them.", "structure": {"cell": {"a": 7.309, "c": 3.345}, "sites": [["Mg", "4g", 0.1521, 0.6521, 0], ["Pd", "4h", 0.3567, 0.8567, 0.5], ["Sn", "2b", 0, 0, 0.5]], "relaxed_in": "r²SCAN", "starting_structure": "a calculated one from the Alexandria database"}, "values": {"sites": {"Mg": {"Vzz_1e21_V_per_m2": 1.37, "asymmetry": 0.57, "Vzz_axis": "at right angles to c", "isotope": "25Mg", "quadrupole_coupling_size_MHz": 6.58, "highest_NQR_line_MHz": 1.87}, "Pd": {"Vzz_1e21_V_per_m2": -2.56, "asymmetry": 0.06, "isotope": "105Pd", "quadrupole_coupling_size_MHz": 40.9, "highest_NQR_line_MHz": 12.3}, "Sn": {"Vzz_1e21_V_per_m2": 15.5, "asymmetry": 0.0}}}, "ground_state": {"method": "r²SCAN", "program": "our DFT code", "energy_above_hull_meV_per_atom": 64, "magnetic_order": "none"}, "notes_on_the_results": {"notes": ["At Pd and Sn, a coarser mesh of k-points may change the gradient by up to a quarter, or by 0.04 × 10²¹ V/m² where it is small."]}, "run_times": {"this_property": ["Our DFT code, r²SCAN single point with electric field gradients, 2 runs (10 atoms): 8 s (1,078 k-points) and 15 s (2,176 k-points) on 16 vCPUs (AMD EPYC)."]}}